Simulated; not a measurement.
{"formula": "PtCrPaO6", "space_group": "P-31c", "property": "band gap", "method": {"name": "HSE06, without phonons or spin–orbit coupling, but for the values that name the coupling", "program": "dft", "known_error": "In our tests on 44 magnetic insulators of 3d metals, HSE06 missed the measured gap, mostly an edge of absorption, by 0.7 eV on average, and was usually too wide."}, "notes": ["Excitations within a partly filled d shell can absorb light far below this gap.", "That is with the moments along c, and is only an estimate, since a magnet's band edges may be other states in the two methods.", "The remaining notes are on the crystal's structure and ground state.", "Few compounds of Pa have been made, so a missing competing phase is likelier than usual.", "r²SCAN can choose the wrong magnetic order, or give one to a crystal that really has none."], "structure": {"cell": {"a": 5.242, "c": 8.842}, "sites": [["Pt", "2c", "1/3", "2/3", 0.25], ["Cr", "2b", 0, 0, 0], ["Pa", "2d", "2/3", "1/3", 0.25], ["O", "12i", 0.0212, 0.3337, 0.122]], "relaxed_in": "r²SCAN", "starting_structure": "a calculated one from the Alexandria database"}, "values": {"band_gap_eV": 3.27, "gap_type": "indirect", "valence_top_at": "L", "conduction_bottom_at": "M", "least_direct_gap_eV": 3.35, "least_direct_gap_at": "M", "band_gap_with_spin_orbit_eV": 3.28}, "ground_state": {"method": "r²SCAN", "program": "dft", "energy_above_hull_meV_per_atom": 149, "band_gap_eV": 1.63, "band_gap_with_spin_orbit_eV": 1.64, "magnetic_order": "antiferromagnetic"}, "notes_on_the_results": {"notes": ["The gap with spin–orbit coupling is HSE06's, plus the 0.01 eV that the coupling adds to the gap in r²SCAN on this structure."]}, "run_times": {"this_property": ["HSE06 single point with band energies (18 atoms, 48 k-points, bands at 2 k-points, spin-polarised): 2.2 min on 16 vCPUs (Intel Xeon)."]}}